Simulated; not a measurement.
{"formula": "Ca2AgZn3", "space_group": "Fmmm", "property": "optical response and colour of a metal", "method": {"name": "r²SCAN", "program": "dft", "known_error": "In our tests on 21 metals, its reflectance near 633 nm missed the measured one by 4 percentage points in the median, but by 19 to 28 in copper, TiN and AuAl₂, and in an earlier test by 38 in VN."}, "notes": ["The spectrum is that of independent particles, without local fields or spin–orbit coupling. The free electrons' damping isn't calculated, but taken as 0.1 eV. The transitions between bands are smeared by 0.1 eV, and their lifetimes, which would smooth peaks and dips, are left out.", "A reflectance is a flat surface's at normal incidence, and the colour is that of its mirror reflection in daylight. They and ε are means over polarisations. The film is free-standing and has that mean ε, and the sunlight is AM1.5G. The sphere is far smaller than the wavelength, and a value for a range is a mean over photon energy. The dip is the lowest clear local minimum from 390 to 750 nm, and its place is only rough.", "The lowest plasmon is taken as the first energy at which ε₁ rises through zero with an ε₂ under 2, or under 5 if that zero is sharp. The strongest peak of energy loss can lie far higher. Over 8 eV ε₁ often grazes zero, so the plasmon can be many eV wide, and another zero could have counted. Its energy hasn't been tested against measurement."], "structure": {"cell": {"a": 7.617, "b": 8.961, "c": 15.532}, "sites": [["Ca", "8f", 0.25, 0.25, 0.25], ["Ca", "8g", 0.2451, 0, 0], ["Ag", "8i", 0, 0, 0.167], ["Zn", "8i", 0, 0, 0.3366], ["Zn", "16m", 0, 0.245, 0.4182]], "relaxed_in": "r²SCAN", "starting_structure": "a calculated one from the Alexandria database"}, "values": {"unscreened_plasma_energy_of_free_electrons_eV": 5.28, "least_unscreened_plasma_energy_over_polarisations_eV": 4.94, "polarisation_of_plasmon_and_onset": "along a", "lowest_plasmon_eV": 10.66, "interband_onset_eV": null, "reflectance_percent": {"450 nm": 73, "550 nm": 68, "633 nm": 66, "650 nm": 67}, "permittivity_at_633_nm": {"ε1": -13, "ε2": 7.1}, "dip_in_reflectance": {"wavelength_nm": 640, "reflectance_percent": 66}, "interband_ε2": {"0.5 eV": 70, "0.75 eV": 22, "1 eV": 18, "1.25 eV": 20, "1.5 eV": 16, "2 eV": 6.6, "3 eV": 4.1, "5 eV": 4.6}, "plasmonic_quality_−ε1/ε2_at_633_nm": 1.8, "colour_CIELAB": {"L*": 86, "a*": 1, "b*": -4, "C*": 4}, "sunlight_absorbed_by_an_opaque_piece_percent": 22, "daylight_through_a_10_nm_film_percent": 46, "width_of_hyperbolic_range_eV": 0.0, "absorption_of_a_small_sphere_in_water_um2_per_um3": {"400 to 700 nm": 23, "700 to 1350 nm": 5.4}, "mean_interband_ε2_from_800_to_2500_nm": 24}, "ground_state": {"method": "r²SCAN", "program": "dft", "energy_above_hull_meV_per_atom": 28, "magnetic_order": "none"}, "notes_on_the_results": {"notes": ["The free electrons' plasma energy is 5.28 eV (5.5 along a, 4.9 along b and 5.3 along c). The plasmon is given for light polarised along a, where the crystal conducts best. That polarisation's ε₁ first rises through zero at 1.94 eV, but with an ε₂ of 4.5 that is too damped to count as a plasmon. With such a loss a zero counts only if its width is under a fifth of its energy, and this one's width is 0.74 eV. The lowest zero that is sharp, or has little loss, is the plasmon at 10.66 eV. By axis, the lowest plasmons are: none under 8 eV (a zero at 1.94 eV is too damped) along a, 3.87 eV along b and 3.87 eV along c.", "Up to 8 eV, the mean ε₂ of the transitions between bands has a local peak of 5.0 at 4.8 eV. For light polarised along a, the ε₂ of the transitions between bands is already over 1 at 0.3 eV, the lowest energy that is looked at, so no onset is given. A clear window, in which it stays under 1 just above the plasmon, is looked for only where the plasmon lies under 5 eV.", "At 633 nm, by axis, ε is 0.18 + 4.7i along a, −20 + 8.3i along b and −20 + 8.4i along c. Depending on the polarisation, it reflects 29% along a, 85% along b and 85% along c, a contrast of 56 points.", "Between 0.5 and 5 eV, a small sphere of it in water absorbs with its most prominent peak at 3.40 eV, where its cross-section for each volume is 226 μm² per μm³ and ε is −3.4 + 1.2i for the polarisation that absorbs most. The sphere's plasmon needs ε₁ near −3.5 and a small ε₂.", "From 5.25 eV to 6.10 eV, ε₁ is negative for one polarisation and positive for another, and that is the widest of several such stretches. But to count as hyperbolic it has to be larger in size than ε₂ in both, and no such range is 0.05 eV wide. Within that stretch it comes nearest at 5.80 eV, where ε is 0.52 + 3.6i along a, −1.9 + 3.3i along b and −1.8 + 3.3i along c.", "The remaining notes are on the crystal's structure and ground state.", "Another structure of this formula, one from the Materials Project in space group Cm, lies 27 meV per atom below the crystal."]}, "run_times": {"this_property": ["r²SCAN single point with independent-particle optics (12 atoms, 256 k-points, 171 bands, k·p interpolation between the k-points): 2.6 min on 4 vCPUs (Intel Xeon)."]}}